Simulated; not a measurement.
{"formula": "V2O3", "space_group": "R-3c", "property": "sound speeds, the Debye temperature, and rough estimates of the thermal conductivity", "method": {"name": "Christoffel's equation for sound, starting from the crystal as relaxed in r²SCAN+D4", "program": "dft", "run_in": "r²SCAN+D4", "by_quantity": ["Debye temperature, longitudinal speed of sound, transverse speed of sound: r²SCAN+D4, from the elastic constants"], "in_general": "The elastic constants, from strained cells in the ground state's own method, give the speeds and the Debye temperature. Cahill's model gives the conductivity of a glass, and Slack's formula a rough one for the crystal, with no scattering calculated and the anharmonicity guessed from Poisson's ratio. In our test on 51 measured crystals, with r²SCAN's elastic constants, Slack's was typically off by a factor of 2.6, either way. The ground state's own program gives the stresses. Our own scripts fit the elastic constants to them, and apply the published formulas.", "caveats": ["The ground state's runs didn't search the filling of the open d or f shell, so a state of lower energy, perhaps with a gap, may have been missed."]}, "structure": {"cell": {"a": 4.943, "c": 13.933}, "sites": [["V", "12c", 0, 0, 0.1541], ["O", "18e", 0.3129, 0, 0.25]], "relaxed_in": "r²SCAN+D4", "starting_structure": "a measured one from the Crystallography Open Database"}, "values": {"longitudinal_sound_speed_of_a_polycrystal_in_km/s": 8.04, "shear_sound_speed_of_a_polycrystal_in_km/s": 4.27, "Debye_mean_of_the_sound_speeds_in_km/s": 4.75, "highest_sound_speed_in_any_direction_in_km/s": 8.53, "lowest_sound_speed_in_any_direction_in_km/s": 3.89, "acoustic_impedance_of_a_polycrystal_in_MRayl": 40.7, "Debye_temperature_from_the_elastic_constants_in_K": 660, "least_lattice_thermal_conductivity_at_300_K_by_Cahill's_model_in_W/(m_K)": 1.48, "lattice_thermal_conductivity_at_300_K_by_Slack's_formula_in_W/(m_K)": null}, "notes_on_the_results": {"notes": ["Sound, from the elastic constants by the DFT code's r²SCAN+D4: in a polycrystal 8.04 km/s lengthwise and 4.27 in shear, from a bulk modulus of 205 GPa, a shear modulus of 92.2 GPa and a density of 5.06 g/cm³. Its acoustic impedance is 40.7 MRayl.", "The three waves' speeds in km/s are 7.77, 4.78 and 3.89 along a; 8.49, 4.43 and 4.43 along c. Over all directions they range from 3.89 to 8.53.", "Debye temperature: 660 K, from a mean speed of 4.75 km/s, which is over the single crystal's directions and weights the slowest waves most.", "Cahill's model gives 1.48 W/(m K) at 300 K for the conductivity that its lattice would have as a glass, which is roughly the least that it could have.", "In r²SCAN+D4 it is a metal, whose electrons carry and scatter heat, so Slack's estimate is left out.", "A scan of these strained cells with the program dftd4 found no sharp step in D4."]}, "run_times": {"this_calculation": ["r²SCAN+D4 relaxation in a fixed cell for the elastic constants, 9 runs (20 atoms, 770 k-points, spin-polarised): from 4.4 min (4 steps) to 20 min (9 steps) on 16 vCPUs (AMD EPYC), summing to 81 min.", "dftd4, D4 dispersion coefficients under strain (20 atoms): 2 s on 4 vCPUs (Intel Xeon).", "Together these used 22 vCPU-hours."]}}